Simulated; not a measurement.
{"formula": "TeO2", "space_group": "Ima2", "property": "band gap under pressure", "method": {"name": "r²SCAN, from cells of slightly less and more volume with the shape and atoms relaxed, at 0 K", "program": "dft", "known_error": "In our tests of r²SCAN on nine mostly stiff crystals without moments, the gap's dE/d ln V was on average 1.0 eV from the measured one and its dE/dP 7 meV per GPa, though a soft crystal's error per GPa can be many times that."}, "notes": ["The slopes leave out spin–orbit coupling, which can change them.", "The remaining notes are on the crystal's structure and ground state.", "The gap in r²SCAN is typically 20 to 30% too narrow, by our tests.", "With spin–orbit coupling a gap in r²SCAN is usually too narrow, so it needn't be nearer the real one than the gap without."], "structure": {"cell": {"a": 6.885, "b": 13.096, "c": 4.502}, "sites": [["Te", "4b", 0.25, 0.127, 0], ["Te", "4b", 0.25, 0.6437, 0.2071], ["O", "4b", 0.25, 0.5146, 0.517], ["O", "4b", 0.25, 0.7048, 0.5908], ["O", "8c", 0.0556, 0.148, 0.7104]], "relaxed_in": "r²SCAN", "starting_structure": "a calculated one from the Alexandria database"}, "values": {"gap_slope_with_pressure_meV_per_GPa": -54.4, "gap_slope_with_log_volume_eV": 1.57, "least_direct_gap_slope_with_log_volume_eV": 1.49, "hydrostatic_bulk_modulus_GPa": 28.9}, "measured": ["Measured on TeO2 (tetragonal, P41212): bulk modulus 44.92 GPa (293 K, adiabatic, Hill average from single-crystal constants, ultrasonic pulse).", "Measured on TeO2 (tetragonal, P41212): bulk modulus 43.22 GPa (298 K, isothermal, Hill average from single-crystal constants, ultrasonic pulse).", "Measured on TeO2 (tetragonal, P41212): bulk modulus 44.4 GPa."], "ground_state": {"method": "r²SCAN", "program": "dft", "energy_above_hull_meV_per_atom": 35, "band_gap_eV": 3.22, "band_gap_with_spin_orbit_eV": 3.07, "magnetic_order": "none"}, "notes_on_the_results": {"notes": ["With 2% less and more volume (steps of 0.02 in ln V), and the shape and atoms relaxed, the pressure changes by +0.61 and −0.54 GPa, which is a bulk modulus of 28.9 GPa. Each 1% of volume changes a by 0.10%, b by 0.29% and c by 0.60%.", "The r²SCAN gap changes by −32 meV when squeezed and by +30 meV when stretched, so dE/d ln V is 1.57 eV and dE/dP is −54.4 meV per GPa.", "The least direct gap changes by −31 meV when squeezed and by +29 meV when stretched, so its dE/d ln V is 1.49 eV and its dE/dP is −51.7 meV per GPa.", "The remaining notes are on the crystal's structure and ground state.", "The crystal lies 35 meV per atom above another structure of this formula, a measured one (COD 1520934) in space group P2_12_12_1.", "Another structure of this formula, a measured one (COD 1530871) in space group P4_32_12, lies 34 meV per atom below the crystal."]}, "run_times": {"this_property": ["r²SCAN relaxation in a fixed cell, 6 runs (12 atoms, 192 k-points): from 7 s (1 step) to 24 s (7 steps) on 16 vCPUs (AMD EPYC), summing to 1.8 min.", "r²SCAN single point with band energies, 3 runs (12 atoms, 48 k-points, bands at 50 k-points): 15 to 16 s each on 4 vCPUs (AMD EPYC), summing to 47 s.", "Together these used 32 vCPU-minutes."]}}